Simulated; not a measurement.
{"formula": "WMo2Se2S4", "space_group": "P3m1", "property": "orbital make-up of the electronic states", "method": {"name": "r²SCAN+rVV10, with Löwdin's projections of the states", "program": "our DFT code", "known_error": "In our tests on 61 crystals, our DFT code and VASP agreed within 0.05 eV on a centre and 1 point on a share nine times in ten, but another choice of orbitals often changes a share by 10 to 60% of itself, and typically moves a centre by 0.1 eV, or by 0.3 for an early metal's d and 0.7 for a metal's p."}, "notes": ["Our DFT code projects the states on free atoms' orbitals, made orthogonal by Löwdin's method, and our own script averages over energy, so counts and shares are approximate.", "A shell's centre is the mean energy of the middle 80% of its filled states, over all its element's atoms, and its marks are the means around their 10% and 90% points. Its count includes its share of the bonds, so a formally empty shell has one too.", "Energies are from the valence-band top, and states are counted down to −17 eV. A shell may have gaps between its marks, so its centre is a mean and needn't be a level. Weight in a distant band can pull a mark far out, and the centre too.", "The shares of the highest filled and the lowest empty state are means over any states that are degenerate with them. Those within 0.3 eV can differ, since a flatter band nearby can outweigh that state.", "The rest of the states lies in shells that aren't named, such as most elements' outer s, or in no orbital, as between the atoms. Most metals' empty p shells aren't projected on, so their neighbours' counts and shares take in part of that weight.", "These states are calculated without spin–orbit coupling, which would split Se 4p and W 5d.", "The remaining notes are on the crystal's structure and ground state.", "With spin–orbit coupling a gap in r²SCAN+rVV10 is usually too narrow, so it needn't be nearer the real one than the gap without."], "caution": "The crystal's structure or ground state is in some doubt; see the notes after the results.", "structure": {"cell": {"a": 3.214, "c": 19.592}, "sites": [["W", "1a", 0, 0, 0], ["Mo", "1a", 0, 0, 0.3573], ["Mo", "1b", "1/3", "2/3", 0.6729], ["Se", "1b", "1/3", "2/3", 0.0866], ["Se", "1b", "1/3", "2/3", 0.9134], ["S", "1a", 0, 0, 0.5942], ["S", "1a", 0, 0, 0.7517], ["S", "1b", "1/3", "2/3", 0.2786], ["S", "1b", "1/3", "2/3", 0.436]], "relaxed_in": "r²SCAN+rVV10", "starting_structure": "a calculated one from the Alexandria database"}, "values": {"filled_shells": {"W 5d": {"electrons_per_atom": 5.0, "centre_eV": -2.96, "lower_mark_eV": null, "upper_mark_eV": -0.6}, "Mo 4d": {"electrons_per_atom": 5.1, "centre_eV": -3.81, "lower_mark_eV": null, "upper_mark_eV": -1.4}, "Se 4p": {"electrons_per_atom": 4.2, "centre_eV": -3.49, "lower_mark_eV": -6.0, "upper_mark_eV": -1.1}, "S 3p": {"electrons_per_atom": 4.3, "centre_eV": -4.06, "lower_mark_eV": -6.3, "upper_mark_eV": -2.0}}, "shares_within_0.3_eV_of_the_valence_band_top_percent": {"W 5d": 61, "Se 4p": 19, "Mo 4d": 9, "S 3p": 6, "the rest": 5}, "shares_within_0.3_eV_of_the_conduction_band_bottom_percent": {"Mo 4d": 79, "S 3p": 14, "the rest": 6}, "shares_of_the_highest_filled_state_percent": {"W 5d": 78, "Se 4p": 19, "the rest": 3}, "shares_of_the_lowest_empty_state_percent": {"Mo 4d": 81, "S 3p": 12, "the rest": 7}}, "ground_state": {"method": "r²SCAN+rVV10", "program": "our DFT code", "energy_above_hull_meV_per_atom": 41, "magnetic_order": "none"}, "notes_on_the_results": {"notes": ["Part of W 5d lies far down, among the s bands, which pull its lower mark down to −8.1 eV, so that isn't given as a value.", "Part of Mo 4d lies far down, among the s bands, which pull its lower mark down to −8.9 eV, so that isn't given as a value.", "The remaining notes are on the crystal's structure and ground state.", "Another structure of this formula, one from the Materials Project in space group P3m1 too but with its atoms arranged differently, lies 6 meV per atom below the crystal.", "At its size, the gap in r²SCAN+rVV10 is typically 20 to 40% too narrow, by our tests, and can be under half the real one."]}, "run_times": {"this_property": ["Our DFT code, r²SCAN+rVV10 single point with density of states (9 atoms, 363 k-points, 1,200-point k-mesh for the density of states): 30 s on 16 vCPUs (AMD EPYC)."]}}